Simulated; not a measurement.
{"formula": "Zr2PtN", "space_group": "Cmcm", "property": "relaxed structure and formation energy", "method": {"name": "r²SCAN", "program": "dft", "known_error": "On compounds other than oxides and halides in our tests, it missed measured formation enthalpies by 0.06 eV per atom and volumes by 1.6% on average. Its competing phases and elements may have used any of our builds. Put on one zero, their energies agreed within 0.13 meV per atom in nine of ten, but about one magnetic run in fifty ended in another state."}, "notes": ["A learned potential took the relaxation's first steps, and DFT finished it. No distortion of lower symmetry was looked for, except any that an order of spins or orbitals brings, so the crystal may be unstable against one.", "The values with spin–orbit coupling rest on a further run, with no atom moved. All the others leave it out.", "The hull is built from a list of measured and predicted phases of these elements, in the same method. Most of those were relaxed by a learned potential and then loosely by DFT, which in a few left the potential's cell as it was.", "In our tests the cohesive energies of 22 transition metals missed by 0.4 eV per atom on average, and a compound carries its elements' errors in proportion.", "The states at the Fermi level are averaged over about 0.1 eV.", "A label such as Zr1 counts that element's sites, in the structure's order.", "The formation energy is relative to ω-Zr (lower in r²SCAN than its usual form), fcc Pt and N₂ molecules.", "Our list of phases has no other structure of this formula, so none was compared."], "structure": {"cell": {"a": 3.219, "b": 16.865, "c": 4.557}, "sites": [["Zr", "4c", 0, 0.0996, 0.25], ["Zr", "4c", 0, 0.2901, 0.25], ["Pt", "4c", 0, 0.4537, 0.25], ["N", "4c", 0, 0.6975, 0.25]], "relaxed_in": "r²SCAN", "before_relaxation": {"source": "a calculated one from the Alexandria database", "space_group": "Cmcm", "cell": {"a": 3.244, "b": 16.972, "c": 4.581}, "sites": [["Zr", "4c", 0, 0.0996, 0.25], ["Zr", "4c", 0, 0.2896, 0.25], ["Pt", "4c", 0, 0.4534, 0.25], ["N", "4c", 0, 0.6973, 0.25]]}}, "values": {"formation_energy_eV_per_atom": -1.464, "energy_above_hull_meV_per_atom": 115, "cohesive_energy_eV_per_atom": 6.93, "band_gap_eV": 0.0, "states_at_fermi_level_per_eV_per_atom": 0.7, "unenhanced_sommerfeld_coefficient_mJ_per_K2_per_mol_of_atoms": 1.65, "density_g_per_cm3": 10.51, "volume_Å3_per_atom": 15.46, "magnetic_order": "none", "formation_energy_with_spin_orbit_eV_per_atom": -1.458, "band_gap_with_spin_orbit_eV": 0.0, "states_at_fermi_level_with_spin_orbit_per_eV_per_atom": 0.67, "dimensions_of_bonding": 3, "is_polar": false, "nearest_neighbours_Å": {"Zr–N": 2.24, "Zr–Pt": 2.76}, "neighbours": {"Zr1": "2 N at 2.31 Å (89° apart), 6 Pt (4 at 2.93 and 2 at 2.94 Å) and 7 Zr (1 at 3.21, 2 at 3.22 and 4 at 3.35 Å)", "Zr2": "4 N (2 at 2.24 and 2 at 2.29 Å), 1 Pt at 2.76 Å and 11 Zr at 3.10 to 3.35 Å", "Pt": "7 Zr (1 at 2.76, 4 at 2.93 and 2 at 2.94 Å) and 4 Pt (2 at 2.76 and 2 at 3.22 Å)", "N": "6 Zr (2 at 2.24, 2 at 2.29 and 2 at 2.31 Å) [NZr₆ octahedron, angles 86 to 94°]"}, "lowest_mixture_of_other_formulas": [{"formula": "ZrN", "space_group": "P6_3/mmc", "share_of_atoms": 0.5, "formation_energy_eV_per_atom": -1.953, "structure_is_from": "our own calculations"}, {"formula": "ZrPt", "space_group": "Cmcm", "share_of_atoms": 0.5, "formation_energy_eV_per_atom": -1.207, "structure_is_from": "the Materials Project"}], "energy_above_that_mixture_meV_per_atom": 115}, "notes_on_the_results": {"notes": ["Through its 2 N, Zr1 shares an edge with 1 Zr, and corners with 8 Zr (Zr–N–Zr 89 to 178°). Through its 4 N, Zr2 shares edges with 5 Zr, and corners with 10 Zr (Zr–N–Zr 92 to 178°). That count leaves out Pt.", "The ZrN in the mixture lies 16 meV per atom below a measured form, which is in space group Fm-3m (COD 1538058).", "No lower state came from starting with parallel or opposed spins."]}, "run_times": {"relaxation_and_ground_state": ["The learned potential PET-MAD, first guess at the structure, which DFT may not use (8 atoms): 15 s on 4 vCPUs (AMD EPYC).", "r²SCAN single point, 8 runs (8 atoms): from 11 s (336 k-points, light settings) to 36 s (336 k-points, spin-polarised, light settings) on 4 vCPUs (Intel Xeon), summing to 2.9 min.", "r²SCAN single point, 4 runs (16 atoms, spin-polarised, light settings): from 9 s to 20 s (both of those: 168 k-points) on 16 vCPUs, summing to 58 s.", "r²SCAN relaxation, 2 runs (8 atoms): 8 s (336 k-points, 7 steps) and 9 s (825 k-points, 4 steps) on 16 vCPUs.", "r²SCAN single point with band energies (8 atoms, 384 k-points, bands at 292 k-points): 9 s on 16 vCPUs (Intel Xeon).", "r²SCAN single point with density of states (8 atoms, 189 k-points, 1,512-point k-mesh for the density of states): 11 s on 16 vCPUs (Intel Xeon).", "r²SCAN+SOC single point with density of states (8 atoms, 189 k-points, 1,512-point k-mesh for the density of states): 17 s on 16 vCPUs (AMD EPYC).", "Together these used 43 vCPU-minutes."]}}